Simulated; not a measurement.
{"formula": "HgFeCl14", "space_group": "C2", "property": "magnetic ordering temperature, exchange couplings and magnons", "method": {"name": "r²SCAN+rVV10 fit to collinear orders' energies, with a classical Monte Carlo", "program": "The DFT code and UppASD 6.0.2", "known_error": "On insulators in our tests, it came within a quarter of the measured ordering temperature for 8 of 17, and was mostly too high."}, "notes": ["The couplings are from the energies of collinear orders, with the relaxed crystal held. 10 runs were made, in cells of up to 32 atoms. The k-meshes have 24 points.", "The magnons are from linear spin-wave theory without anisotropy.", "The Curie–Weiss temperature is much rougher than an ordering temperature, and can have the wrong sign where couplings compete.", "A coupling's neighbours are the number of such pairs that an atom of its first site has, on average.", "With the same couplings, quantum spins S would have mean-field and Curie–Weiss temperatures (S + 1)/S times as large as these classical ones.", "For Cr, Mn, Fe and Ni, r²SCAN's couplings are about 1.2 to 2.2 times too strong (judging by Alaei et al., arXiv:2504.15764). Classical spins order too low, which partly hides that in the temperature.", "The values leave out spin–orbit coupling.", "The remaining notes are on the crystal's structure and ground state.", "DFT overbinds the Cl₃⁻ ion. In our test of the free ion, Cl⁻ and Cl₂ bind by 1.07 eV in CCSD(T), but by 1.50 in r²SCAN and 1.29 in HSE06. So a crystal that holds it can seem more stable than it is, by about that difference for each ion. In our tests on three salts of Br₃⁻ and I₃⁻, which are measured from the solid halogens, r²SCAN and HSE06 differed by under 0.1 eV, against 0.6 to 0.7 for those of F₃⁻.", "Without a U, the gap in r²SCAN+rVV10 of a compound with moments on an open d shell can be several times too narrow.", "r²SCAN+rVV10 can choose the wrong magnetic order, or give one to a crystal that really has none."], "caution": "The crystal's structure or ground state is in some doubt; see the notes after the results.", "values": {"neel_temperature_K": 1.8, "mean_field_temperature_K": 4.6, "curie_weiss_temperature_K": -3.7, "model_keeps_the_order": true, "magnon_bandwidth_meV": 0.65, "fastest_magnon_speed_km_per_s": 0.61, "slowest_magnon_speed_km_per_s": 0.13, "mean_spins_with_what_they_induce_μB": {"Fe": 4.0}, "chief_couplings": [{"pair": "Fe–Fe", "distance_Å": 7.4, "neighbours": 2, "spins": "opposed", "J_meV": -0.54}, {"pair": "Fe–Fe", "distance_Å": 9.06, "neighbours": 4, "spins": "parallel", "J_meV": 0.03}]}, "structure": {"cell": {"a": 12.395, "b": 13.213, "c": 7.401, "beta": 124.59}, "sites": [["Hg", "2a", 0, 0, 0], ["Fe", "2a", 0, 0.5485, 0], ["Cl", "2b", 0, 0.3622, 0.5], ["Cl", "2b", 0, 0.8672, 0.5], ["Cl", "4c", 0.0439, 0.6151, 0.2941], ["Cl", "4c", 0.076, 0.8596, 0.8618], ["Cl", "4c", 0.1809, 0.4792, 0.1084], ["Cl", "4c", 0.1823, 0.241, 0.3214], ["Cl", "4c", 0.202, 0.3616, 0.5636], ["Cl", "4c", 0.1813, 0.1238, 0.098]], "relaxed_in": "r²SCAN+rVV10", "starting_structure": "a calculated one from the Alexandria database"}, "ground_state": {"method": "r²SCAN+rVV10", "program": "dft", "energy_above_hull_meV_per_atom": 147, "magnetic_order": "antiferromagnetic"}, "notes_on_the_results": {"notes": ["They are fitted to E = −Σ J e·e over pairs of unit vectors, so a positive J favours parallel spins. There are 3 couplings, out to 9.2 Å, which take in those of longer bonds. Of the couplings, 1 is too small to tell from none, and taken as none. The fit misses the energies by 0.01 meV per spin, where those energies span 1.2 meV per spin.", "All of one atom's couplings add up to: Fe +1.19 meV. In such a sum each counts as positive where it favours this order. In the model, parallel spins lie 1.1 meV per spin above this order, with the structure held.", "In the model this order is stable against every small turn, so no spiral, canting or other order lies lower.", "The remaining notes are on the crystal's structure and ground state.", "The crystal's relaxation moved far from the starting structure.", "Started from a learned potential's guess instead, DFT relaxes the crystal into another form, with space group C2 and 30.15 Å³ per atom, which is 8 meV per atom lower, and which the energy above the hull doesn't count.", "The spins lie 7.4 Å or more apart and hardly couple, so they would be paramagnetic at all but the lowest temperatures."]}, "run_times": {"this_property": ["r²SCAN+rVV10 single point, 10 runs (32 atoms, 24 k-points, spin-polarised): 23 to 85 s each on 16 vCPUs (Intel Xeon), summing to 7.1 min.", "UppASD, classical Heisenberg Monte Carlo temperature scan with the model's ground state and spin waves (2 spins and 6 couplings per cell, supercells of some thousands of spins): 17 s on 16 vCPUs (AMD EPYC).", "Together these used 2.0 vCPU-hours."]}}